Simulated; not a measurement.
{"formula": "Y4Hf3O12", "space_group": "P-1", "property": "point defect", "of": {"defect": "interstitial Y"}, "method": {"name": "HSE06 supercell at one k-point, with the atoms held where r²SCAN left them after a search in PBEsol, and corrected for its size", "program": "VASP 6.6.1, with our DFT code for the band gap and the permittivities, and pydefect 0.10.1 for the correction"}, "notes": ["Charges from +3 to −3 were calculated, in a supercell of 114 atoms whose images lie 9.7 Å apart. There, at one mean-value k-point, away from Γ, VASP relaxed 21 defect structures with PBEsol, and then, with r²SCAN, the best at each charge that the defect held. A relaxation stops, often at its first step in the second functional, once it is predicted to gain under 4 meV more in the first or 8 meV in the second, and that gain is counted. One that runs out of steps may have up to 50 meV left. The size correction (after Kumagai and Oba) uses a static permittivity of 17 to 21 by axis.", "VASP then ran HSE06 on seven of the defect's structures and on the perfect cell, with the atoms held. Those are the states that were stable in r²SCAN or might become so, and the hybrid hasn't tested any other charge. The valence-band top is the perfect cell's highest level, moved by r²SCAN's step from its k-point to the true top, and the gap of 6.1 eV is HSE06's by our DFT code. These values leave out spin–orbit coupling, which hardly changes the ground state's gap.", "Each charge's spin was chosen at a k-point that splits degenerate levels, and in PBEsol unless another came close there, so a higher one may be the true one. Only its likeliest places were calculated, so a lower one may have been missed. Only the nearest neighbours are listed, so longer bonds may be left out.", "The remaining notes are on the crystal's structure and ground state.", "The gap in r²SCAN is typically 20 to 30% too narrow, by our tests."], "caution": "Some of these results are doubtful; see the notes after them.", "structure": {"cell": {"a": 6.336, "b": 6.432, "c": 12.714, "alpha": 99.26, "beta": 99.21, "gamma": 99.31}, "sites": [["Y", "2i", 0.1139, 0.1332, 0.4016], ["Y", "2i", 0.1909, 0.3888, 0.6822], ["Y", "2i", 0.2045, 0.3902, 0.1815], ["Y", "2i", 0.358, 0.6951, 0.9483], ["Hf", "2i", 0.1073, 0.1426, 0.9055], ["Hf", "2i", 0.3525, 0.6708, 0.4476], ["Hf", "2i", 0.4911, 0.9929, 0.7467], ["O", "2i", 0.0647, 0.8337, 0.9622], ["O", "2i", 0.0698, 0.4129, 0.8426], ["O", "2i", 0.0916, 0.8182, 0.4615], ["O", "2i", 0.0952, 0.4338, 0.343], ["O", "2i", 0.1796, 0.0545, 0.7165], ["O", "2i", 0.1851, 0.0328, 0.2039], ["O", "2i", 0.3132, 0.402, 0.028], ["O", "2i", 0.3287, 0.423, 0.534], ["O", "2i", 0.4223, 0.076, 0.9046], ["O", "2i", 0.4263, 0.7005, 0.2944], ["O", "2i", 0.4273, 0.6835, 0.7783], ["O", "2i", 0.476, 0.1161, 0.4106]], "relaxed_in": "r²SCAN", "starting_structure": "a guess, made by putting other elements into another crystal's structure, and relaxing or resizing it with learned potentials"}, "values": {"host_band_gap_eV": 6.12, "stable_charges": null, "transition_levels": [{"charges": "+3/+1", "above_valence_band_eV": 4.74, "below_conduction_band_eV": 1.37}, {"charges": "+1/0", "above_valence_band_eV": 5.61, "below_conduction_band_eV": 0.51}, {"charges": "0/-3", "above_valence_band_eV": null, "below_conduction_band_eV": null}]}, "ground_state": {"method": "r²SCAN", "program": "our DFT code", "energy_above_hull_meV_per_atom": 10, "magnetic_order": "none"}, "notes_on_the_results": {"notes": ["The study in r²SCAN has these doubts. At a charge of −2, but for the move of the conduction-band bottom to HSE06's, electrons are bound hardly more deeply than in the perfect crystal, if at all, and may lie on the host. So that charge isn't counted. Whether a charge more negative than 0 is stable isn't known, since that turns on an energy that this method can't give. The hybrid ran only on its structures, so a level beside a charge of −2 isn't settled here either.", "As the Fermi level rises through the gap, the defect's charge seems to go from +3 to +1, then 0, then −3. (+3/+1) lies 4.74 eV above the valence-band top and 1.37 eV below the conduction-band bottom. It takes more than one electron at once, but there the charge +2 lies 0.05 eV higher, so near that a negative U isn't shown. (+1/0) lies 5.61 eV above the valence-band top and 0.51 eV below the conduction-band bottom. (0/−3) isn't settled, and came out 5.69 eV above the valence-band top and 0.42 eV below the conduction-band bottom. It takes more than one electron at once (negative U), and there the charge −1 lies 0.09 eV higher and −2 lies 0.10 eV higher.", "Counting from the valence-band top, the study from r²SCAN's energies, in the same gap, has (+3/+1) at 4.65 eV; (+1/0) at 5.37 eV; (0/−2) at 5.68 eV; (−2/−3) at 5.74 eV. Not all of that study's levels are settled.", "At a charge of +3, it has 6 O at 2.15 to 2.20 Å. At a charge of +1, with two unpaired electrons and 64% of the atoms' spin on one Hf and one Y, it has 6 O at 2.18 to 2.40 Å. At a charge of 0, with one unpaired electron and 39% of the atoms' spin on one Y, it has 6 O at 2.21 to 2.33 Å. At a charge of −3, with two unpaired electrons and 42% of the atoms' spin on one Y, it has 7 O at 2.19 to 2.52 Å.", "HSE06 often makes so wide a gap too narrow, by a few tenths of an eV or, in the widest, by over 2 eV, so levels may lie further from one edge or both than is given, and one just inside the true gap may be missed.", "The remaining notes are on the crystal's structure and ground state.", "The crystal lies 10 meV per atom above another structure of this formula, one from our own calculations in space group P-1 too but with its atoms arranged differently."], "on_the_method": {"known_error": "This sort of defect wasn't checked systematically, but donors' levels deeper than 0.1 eV were 0.3 eV from measured ones on average, and anion vacancies' 0.5 eV."}}, "run_times": {"this_property": ["Our DFT code, r²SCAN single point (38 atoms, 24 k-points): 10 s on 16 vCPUs (AMD EPYC).", "Our DFT code, HSE06 single point with band energies (38 atoms, 12 k-points, bands at 6 k-points): 7.8 min on 16 vCPUs (AMD EPYC).", "Our DFT code, r²SCAN single point with band energies (38 atoms, 50 k-points, bands at 4 k-points): 20 s on 16 vCPUs (Intel Xeon).", "Our DFT code, r²SCAN DFPT Γ-point phonons, permittivity and Born charges with their ground state (38 atoms, 24 k-points, further k-points of its own for the field's response): 3.6 min on 16 vCPUs (AMD EPYC).", "pydefect, finite-size charge corrections, 32 runs: 2 to 4 s each on 4 vCPUs (AMD EPYC), summing to 80 s.", "Its runs, timed or not, include those on the perfect crystal, and the semilocal search for the defect's structures."]}}